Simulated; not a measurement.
{"formula": "Rh5ZnB2", "space_group": "Immm", "property": "optical response and colour of a metal", "method": {"name": "r²SCAN", "program": "dft", "known_error": "In our tests on 21 metals, its reflectance near 633 nm missed the measured one by 4 percentage points in the median, but by 19 to 28 in copper, TiN and AuAl₂, and in an earlier test by 38 in VN."}, "notes": ["The spectrum is that of independent particles, without local fields or spin–orbit coupling. The free electrons' damping isn't calculated, but taken as 0.1 eV. The transitions between bands are smeared by 0.1 eV, and their lifetimes, which would smooth peaks and dips, are left out.", "A reflectance is a flat surface's at normal incidence, and the colour is that of its mirror reflection in daylight. They and ε are means over polarisations. The film is free-standing and has that mean ε, and the sunlight is AM1.5G. The sphere is far smaller than the wavelength, and a value for a range is a mean over photon energy.", "The lowest plasmon is taken as the first energy at which ε₁ rises through zero with an ε₂ under 2, or under 5 if that zero is sharp. The strongest peak of energy loss can lie far higher. Over 8 eV ε₁ often grazes zero, so the plasmon can be many eV wide, and another zero could have counted. Its energy hasn't been tested against measurement."], "values": {"unscreened_plasma_energy_of_free_electrons_eV": 5.1, "least_unscreened_plasma_energy_over_polarisations_eV": 3.86, "polarisation_of_plasmon_and_onset": "along a", "lowest_plasmon_eV": 23.2, "interband_onset_eV": null, "reflectance_percent": {"450 nm": 58, "550 nm": 61, "633 nm": 63, "650 nm": 62}, "permittivity_at_633_nm": {"ε1": -5.1, "ε2": 25}, "interband_ε2": {"0.5 eV": 72, "0.75 eV": 59, "1 eV": 37, "1.25 eV": 31, "1.5 eV": 26, "2 eV": 24, "3 eV": 12, "5 eV": 7.1}, "plasmonic_quality_−ε1/ε2_at_633_nm": 0.21, "colour_CIELAB": {"L*": 82, "a*": 0, "b*": 4, "C*": 4}, "sunlight_absorbed_by_an_opaque_piece_percent": 35, "daylight_through_a_10_nm_film_percent": 20, "width_of_hyperbolic_range_eV": 0.0, "absorption_of_a_small_sphere_in_water_um2_per_um3": {"400 to 700 nm": 16, "700 to 1350 nm": 4.4}, "mean_interband_ε2_from_800_to_2500_nm": 43}, "structure": {"cell": {"a": 2.837, "b": 5.563, "c": 12.304}, "sites": [["Rh", "2a", 0, 0, 0], ["Rh", "8l", 0, 0.2537, 0.3474], ["Zn", "2d", 0.5, 0, 0.5], ["B", "4i", 0, 0, 0.2159]], "relaxed_in": "r²SCAN", "starting_structure": "a calculated one from the Alexandria database"}, "ground_state": {"method": "r²SCAN", "program": "dft", "energy_above_hull_meV_per_atom": 28, "magnetic_order": "none"}, "notes_on_the_results": {"notes": ["The free electrons' plasma energy is 5.10 eV (6.3 along a, 4.9 along b and 3.9 along c). The plasmon is given for light polarised along a, where the crystal conducts best. That polarisation's ε₁ first rises through zero at 4.91 eV, but with an ε₂ of 5.7 that is too damped to count as a plasmon. The lowest zero that is sharp, or has little loss, is the plasmon at 23.20 eV.", "For light polarised along a, the ε₂ of the transitions between bands is already over 1 at 0.3 eV, the lowest energy that is looked at, so no onset is given. A clear window, in which it stays under 1 just above the plasmon, is looked for only where the plasmon lies under 5 eV.", "At 633 nm, by axis, ε is −11 + 21i along a, 3.7 + 30i along b and −7.8 + 23i along c. Depending on the polarisation, it reflects 66% along a, 58% along b and 63% along c, a contrast of 8 points.", "The absorption of a small sphere of it in water has no strong, clear peak between 0.5 and 5 eV, but rises to 63 μm² per μm³ by 5 eV. The sphere's plasmon needs ε₁ near −3.5 and a small ε₂.", "From 6.02 eV to 6.77 eV, ε₁ is negative for one polarisation and positive for another, and that is the widest of several such stretches. But to count as hyperbolic it has to be larger in size than ε₂ in both, and no such range is 0.05 eV wide. Within that stretch it comes nearest at 6.17 eV, where ε is 0.29 + 5.6i along a, −0.53 + 6.2i along b and 0.49 + 5.9i along c."]}, "run_times": {"this_property": ["r²SCAN single point with independent-particle optics (8 atoms, 648 k-points, 324-point k-mesh for the optics, 111 bands, k·p interpolation between the k-points): 72 s on 4 vCPUs (AMD EPYC)."]}}